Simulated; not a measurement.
{"formula": "BiI3", "space_group": "R-3", "property": "point defect", "of": {"defect": "Ni on Bi's site"}, "method": {"name": "DD-RSH-CAM supercell at one k-point, with the atoms held where r²SCAN+rVV10 left them after a search in PBEsol, and corrected for its size", "program": "VASP 6.6.1, with our DFT code for the band gap and the permittivities, and pydefect 0.10.1 for the correction", "known_error": "Only four levels of V to Ni in semiconductors were checked, which were 0.5 eV from measured ones on average and up to 1.2."}, "notes": ["Charges from +1 to −3 were calculated, in a supercell of 48 atoms whose images lie 13.5 Å apart. There, at one mean-value k-point, away from Γ, VASP relaxed 29 defect structures with PBEsol, and then, with r²SCAN+rVV10, the best at each charge that the defect held. A relaxation stops, often at its first step in the second functional, once it is predicted to gain under 4 meV more in the first or 8 meV in the second, and that gain is counted. One that runs out of steps may have up to 50 meV left. The size correction (after Kumagai and Oba) uses a static permittivity of 6.1 to 16.1 by axis.", "Where Ni has a partly filled d or f shell, its levels are less sure, since its structures and spins come from semilocal functionals, and a hybrid too can misplace such a shell.", "Only the nearest neighbours are listed, so longer bonds may be left out.", "The remaining notes are on the crystal's structure and ground state.", "Without spin–orbit coupling, the gap in r²SCAN+rVV10 of a compound of Pb, Bi or Po can be far wider than the real one, as it is in PbTe and Bi₂Te₃.", "With spin–orbit coupling a gap in r²SCAN+rVV10 is usually too narrow, so it needn't be nearer the real one than the gap without."], "caution": "Some of these results are doubtful; see the notes after them.", "structure": {"cell": {"a": 7.55, "c": 20.871}, "sites": [["Bi", "6c", 0, 0, 0.1666], ["I", "18f", 0.0033, 0.3353, 0.9198]], "relaxed_in": "r²SCAN+rVV10", "starting_structure": "a measured one from the Crystallography Open Database"}, "values": {"host_band_gap_eV": 3.51, "stable_charges": [0, -1], "transition_levels": [{"charges": "0/-1", "above_valence_band_eV": 0.08, "below_conduction_band_eV": 3.43}]}, "ground_state": {"method": "r²SCAN+rVV10", "program": "our DFT code", "energy_above_hull_meV_per_atom": 0, "magnetic_order": "none"}, "notes_on_the_results": {"notes": ["VASP then ran DD-RSH-CAM on five of the defect's structures and on the perfect cell, with the atoms held. Those are the states that were stable in r²SCAN or might become so, with any other spin that lay lowest in PBEsol but that neither of the two could hold, and the hybrid hasn't tested any other charge. The valence-band top is the perfect cell's highest level, moved by r²SCAN's step from its k-point to the true top, and the gap of 3.5 eV is DD-RSH-CAM's by our DFT code. These values leave out spin–orbit coupling, which narrows the ground state's gap by 1.22 eV. DD-RSH-CAM's share of exact exchange falls from 100% at short range to 16% at long range, which is the inverse of the crystal's electronic permittivity, and is half way between at 0.4 Å.", "As the Fermi level rises through the gap, the defect's charge goes from 0 to −1. (0/−1) lies 0.08 eV above the valence-band top and 3.43 eV below the conduction-band bottom. No positive state was found to be stable in the gap.", "Counting from the valence-band top, the study from r²SCAN+rVV10's energies, in HSE06's gap of 3.1 eV, has (+1/0) at 0.38 eV; (0/−1) at 0.65 eV; (−1/−2) at 2.61 eV; (−2/−3) at 2.85 eV. That puts (+1/0) 2.70 eV, (0/−1) 2.43 eV, (−1/−2) 0.48 eV and (−2/−3) 0.24 eV below HSE06's conduction-band bottom.", "At a charge of −1, with two unpaired electrons and 93% of the atoms' spin on one Ni, it has 6 I at 2.78 Å, where Bi had 6 I at 3.09 Å. At a charge of 0, with one unpaired electron and 71% of the atoms' spin on one Ni, it has 6 I at 2.61 to 2.92 Å, where Bi had 6 I at 3.09 Å.", "At a charge of 0, DD-RSH-CAM leaves a force of 0.9 eV/Å, net of any in the perfect cell, on an atom, so that state might gain up to some tenths of an eV by relaxing."]}, "run_times": {"this_property": ["Our DFT code, r²SCAN DFPT permittivity and Born charges with their ground state (8 atoms, 4×4×4 k-mesh, further k-points of its own for the field's response): 15 s on 16 vCPUs (AMD EPYC).", "Our DFT code, RPA@r²SCAN dielectric matrix at one q-point with its ground state (8 atoms, 1 k-point, 1,433 empty bands, 150 eV screening cutoff): 15 s on 16 vCPUs (AMD EPYC).", "Our DFT code, DD-RSH-CAM single point (8 atoms, 3×3×3 k-mesh): 24 s on 16 vCPUs (AMD EPYC).", "Our DFT code, DD-RSH-CAM's screened stand-in single point with band energies (8 atoms, 3×3×3 k-mesh, bands at 4 k-points): 97 s on 16 vCPUs (Intel Xeon).", "Our DFT code, r²SCAN single point, 2 runs (8 atoms): 5 s (3×3×3 k-mesh) and 10 s (5×5×5 k-mesh) on 4 vCPUs (AMD EPYC).", "Our DFT code, r²SCAN single point with band energies, 3 runs (8 atoms, 3×3×3 k-mesh): from 9 s (bands at 25 k-points) to 12 s (bands at 52 k-points) on 4 vCPUs (AMD EPYC), summing to 32 s.", "Our DFT code, HSE06 single point with band energies (8 atoms, 3×3×3 k-mesh, bands at 4 k-points): 55 s on 16 vCPUs (AMD EPYC).", "Our DFT code, r²SCAN single point with band energies (8 atoms, 4×4×4 k-mesh, bands at 4 k-points): 13 s on 4 vCPUs (AMD EPYC).", "Our DFT code, r²SCAN DFPT Γ-point phonons, permittivity and Born charges with their ground state (8 atoms, 4×4×4 k-mesh, further k-points of its own for the field's response): 80 s on 4 vCPUs (AMD EPYC 9R45).", "pydefect, finite-size charge corrections, 37 runs: 2 to 4 s each on 4 vCPUs, summing to 90 s.", "Its runs, timed or not, include those on the perfect crystal, and the semilocal search for the defect's structures."]}}